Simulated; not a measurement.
{"formula": "HoNi2B2C", "space_group": "I4/mmm", "property": "Bader charges", "method": {"name": "r²SCAN, with Bader's analysis of the density", "program": "our DFT code", "known_error": "In our tests on ten compounds of lanthanides with 4f in the core, our DFT code's charge on the lanthanide was 0.03 to 0.08 e higher than VASP's, and no other element's differed by more."}, "notes": ["A Bader charge is not an oxidation state: in a salt it's usually smaller, and in an alloy it also counts how the atoms share the space.", "Our own script averages the atoms' charges, and gives any maximum of the density on a bond between two like atoms of a non-metal or metalloid to those atoms.", "Electrons between the atoms, as in an electride, count as an atom's unless the density has a maximum there.", "The remaining notes are on the crystal's structure and ground state.", "Ho is calculated as trivalent, with its 4f electrons held in the core, so their moment and levels are left out. Its PAW file is pslibrary's, regenerated with an added f projector that was set by agreement with VASP."], "structure": {"cell": {"a": 3.5, "c": 10.408}, "sites": [["Ho", "2a", 0, 0, 0], ["Ni", "4d", 0, 0.5, 0.25], ["B", "4e", 0, 0, 0.3568], ["C", "2b", 0, 0, 0.5]], "relaxed_in": "r²SCAN", "starting_structure": "a calculated one from the Materials Project"}, "values": {"mean_charges_e": {"Ho": 1.79, "Ni": -0.13, "B": 0.49, "C": -2.49}, "mean_basin_volumes_Å3": {"Ho": 13.8, "Ni": 11.7, "B": 6.5, "C": 13.6}}, "ground_state": {"method": "r²SCAN", "program": "our DFT code", "energy_above_hull_meV_per_atom": 0, "magnetic_order_without_4f_moments": "none"}, "run_times": {"this_property": ["Our DFT code, r²SCAN single point with Bader charges (6 atoms, 1,600 k-points): 26 s on 4 vCPUs (AMD EPYC)."]}}